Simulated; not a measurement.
{"formula": "MgZr2Ta", "space_group": "Pmmm", "property": "electric field gradients and quadrupole couplings", "method": {"name": "r²SCAN", "program": "dft", "known_error": "In our tests on 74 crystals, 83 quadrupole couplings of various elements lay typically 10% from the measured ones, and within 25% four times in five, though small ones can be far off."}, "notes": ["The gradients are for atoms at rest. Vzz is the tensor's principal value of largest size. A coupling is the size of eQVzz/h, for the isotope's tabulated quadrupole moment Q (Stone, IAEA, INDC(NDS)-0833, 2021).", "Spin–orbit coupling is left out, which can move the gradients at and beside Ta. In our tests it moved some heavy elements' by next to nothing, and Bi's in Bi₂Se₃ by over half."], "caution": "Some of these results are doubtful; see the notes after them.", "values": {"sites": {"Mg": {"Vzz_1e21_V_per_m2": 0.46, "asymmetry": 0.77, "Vzz_axis": "along a (towards a neighbouring Mg)", "isotope": "25Mg", "quadrupole_coupling_size_MHz": 2.19, "highest_NQR_line_MHz": 0.602}, "Zr": {"Vzz_1e21_V_per_m2": 2.47, "asymmetry": 0.44, "isotope": "91Zr", "quadrupole_coupling_size_MHz": 10.5, "highest_NQR_line_MHz": 3.04}, "Ta": {"Vzz_1e21_V_per_m2": -21.3, "asymmetry": 0.71, "isotope": "181Ta", "quadrupole_coupling_size_MHz": 1629, "highest_NQR_line_MHz": 331}}}, "structure": {"cell": {"a": 3.183, "b": 3.76, "c": 7.17}, "sites": [["Mg", "1a", 0, 0, 0], ["Zr", "2t", 0.5, 0.5, 0.2669], ["Ta", "1c", 0, 0, 0.5]], "relaxed_in": "r²SCAN", "starting_structure": "a calculated one from the Alexandria database"}, "ground_state": {"method": "r²SCAN", "program": "dft", "energy_above_hull_meV_per_atom": 111, "magnetic_order": "none"}, "notes_on_the_results": {"notes": ["At Zr and Ta, a coarser mesh of k-points may change the gradient by up to a quarter, or by 0.04 × 10²¹ V/m² where it is small."]}, "run_times": {"this_property": ["r²SCAN single point with electric field gradients, 2 runs (4 atoms): 5 s (4,320 k-points) and 34 s (11,550 k-points) on 16 vCPUs."]}}